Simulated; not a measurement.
{"formula": "MgCdS2", "space_group": "P1", "property": "band gap", "method": {"name": "HSE06, without phonons or spin–orbit coupling, but for the values that name the coupling", "program": "dft", "known_error": "In our tests on 150 semiconductors to which it gave 1 to 4 eV, HSE06 missed the measured gap by 0.3 eV on average, and was up to about 1 eV too narrow in ionic ones."}, "caution": "The crystal's structure or ground state is in some doubt; see the notes after the results.", "values": {"band_gap_eV": 2.97, "gap_type": "direct", "valence_top_at": "Γ", "conduction_bottom_at": "Γ", "least_direct_gap_eV": 2.97, "band_gap_with_spin_orbit_eV": 2.97}, "structure": {"cell": {"a": 3.907, "b": 6.329, "c": 7.773, "alpha": 89.49, "beta": 76.39, "gamma": 89.11}, "sites": [["Mg", "1a", 0, 0, 0], ["Mg", "1a", 0.4588, 0.4133, 0.7128], ["Cd", "1a", 0.3243, 0.4967, 0.2467], ["Cd", "1a", 0.8779, 0.9135, 0.5434], ["S", "1a", 0.0435, 0.3019, 0.5366], ["S", "1a", 0.2883, 0.7873, 0.7396], ["S", "1a", 0.4893, 0.2387, 0.9952], ["S", "1a", 0.8219, 0.7585, 0.25]], "relaxed_in": "r²SCAN", "starting_structure": "a calculated one from the Alexandria database"}, "ground_state": {"method": "r²SCAN", "program": "dft", "energy_above_hull_meV_per_atom": 76, "band_gap_eV": 2.48, "magnetic_order": "none"}, "notes_on_the_results": {"notes": ["Spin–orbit coupling doesn't change the gap in r²SCAN on this structure, and so is taken not to change HSE06's.", "The remaining notes are on the crystal's structure and ground state.", "Another structure of this formula, one built by analogy in space group P-4m2, lies 59 meV per atom below the crystal."]}, "run_times": {"this_property": ["HSE06 single point with band energies (8 atoms, 54 k-points, bands at 6 k-points): 22 s on 16 vCPUs (AMD EPYC).", "r²SCAN+SOC single point with band energies (8 atoms, 54 k-points, with a search for the band edges over many further k-points): 22 s on 16 vCPUs (AMD EPYC).", "Together these used 12 vCPU-minutes.", "Of these, the runs added for a study of the band edges with spin–orbit coupling (methods run: r²SCAN+SOC) used 5.9 vCPU-minutes.", "A calculation may also rest on runs that weren't added for it."]}}